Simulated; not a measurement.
{"material": "CuAu(101) on TiSi₂(010) (C54 structure)", "family": "metal films on silicides and a germanide", "design": {"metal": "CuAu(101)", "substrate": "TiSi2(010)"}, "interface": "CuAu(101) on TiSi₂(010) (C54 structure)", "metal_structure": "L1₀", "model": "A clean film on a clean face, at 0 K. It is strained to a common cell with at least six of its atoms to a layer, and never to a smaller one or a multiple of that, even where the two lattices match, so it usually meets the face at many different sites. The work of adhesion is the work to part them, or twice the metal's surface energy if that is less. The contact angle follows from it by the Young–Dupré equation.", "method": "r²SCAN+rVV10 with PAW at 450 eV, in the DFT code. The learned potential PET-MAD searched for the face's reconstruction and the film's placing, and DFT relaxed the lowest that it found, with the ceramic's lower half held and the film's outer layers rigid. There is no dipole correction. Each material's crystal and surface energy, and an insulator's band edges, were calculated once beforehand, and aren't among this design's timed runs.", "check_against_measurements": {"summary": "No measurement of wetting was found for these crystals, so the values are unchecked. On insulating oxides and halides, the same method's changes were 0.73 J/m² off, against 0.84 for predicting none.", "properties": {}}, "warnings": ["The film is perfectly ordered, and none of its elements is let gather at a face. Its contact angle is only formal."], "work_of_adhesion_J_per_m2": 2.81, "work_to_part_J_per_m2": 2.84, "work_to_part_before_sides_relax_J_per_m2": 3.25, "work_to_part_by_PET_MAD_J_per_m2": 2.44, "given_back_as_sides_relax_J_per_m2": {"film": 0.3, "ceramic": 0.1}, "contact_angle_degrees": 0, "metal_surface_energy_J_per_m2": 1.41, "ceramic_surface_energy_mean_of_both_faces_J_per_m2": 2.17, "first_layer_above_highest_ceramic_atom_angstrom": 1.6, "first_layer_to_nearest_ceramic_atom": {"Au–Si": {"least_angstrom": 2.41, "mean_angstrom": 2.5, "film_atoms": 3, "film_atoms_near_the_least": 3, "near_means_within_angstrom": 0.35}, "Au–Ti": {"least_angstrom": 2.8, "mean_angstrom": 2.93, "film_atoms": 3, "film_atoms_near_the_least": 3, "near_means_within_angstrom": 0.35}, "Cu–Si": {"least_angstrom": 2.31, "mean_angstrom": 2.38, "film_atoms": 3, "film_atoms_near_the_least": 3, "near_means_within_angstrom": 0.35}, "Cu–Ti": {"least_angstrom": 2.73, "mean_angstrom": 2.84, "film_atoms": 3, "film_atoms_near_the_least": 3, "near_means_within_angstrom": 0.35}}, "in_the_top_angstrom_of_a_cell_of_the_bare_face": "1 Si and 1 Ti", "area_angstrom2": 40.6, "film_principal_strains": [0.0517, -0.0026], "angle_as_laid_between_film_shortest_in_plane_bond_and_face_shortest_repeat_degrees": 30.7, "k_mesh": [5, 3, 1], "crystals": ["TiSi₂ is indexed in Fddd, with a = 4.771 Å, b = 8.210 Å, c = 8.514 Å, as DFT relaxed it. It started from the Crystallography Open Database's entry 1532210, which PET-MAD relaxed first.", "CuAu is indexed in P4/mmm, with a = 2.845 Å, c = 3.533 Å, as DFT relaxed it. It started from the Crystallography Open Database's entry 9004223, which PET-MAD relaxed first."], "structure_relaxed_by_PET_MAD": {"cell_angstrom": [[4.771, 0.0, 0.0], [0.0, 8.514, 0.0], [0.0, 0.0, 26.604]], "elements": ["Si", "Si", "Ti", "Ti", "Si", "Si", "Si", "Si", "Ti", "Ti", "Si", "Si", "Si", "Si", "Ti", "Ti", "Si", "Si", "Si", "Si", "Ti", "Ti", "Si", "Si", "Cu", "Cu", "Cu", "Au", "Au", "Au", "Cu", "Cu", "Cu", "Au", "Au", "Au", "Cu", "Cu", "Cu", "Au", "Au", "Au", "Cu", "Cu", "Cu", "Au", "Au", "Au"], "positions_angstrom": [[2.588, 8.292, 5.5], [0.202, 4.036, 5.5], [3.541, 2.076, 6.058], [1.155, 6.332, 6.058], [0.06, 0.004, 6.697], [2.445, 4.261, 6.697], [1.152, 2.168, 7.199], [3.538, 6.425, 7.199], [2.358, 0.022, 8.166], [4.743, 4.279, 8.166], [3.578, 2.128, 8.786], [1.193, 6.386, 8.786], [4.757, 0.008, 9.343], [2.36, 4.26, 9.342], [1.175, 2.139, 10.102], [3.56, 6.396, 10.072], [2.374, 0.005, 10.945], [4.743, 4.271, 10.945], [3.56, 2.136, 11.386], [1.17, 6.392, 11.429], [4.769, 8.52, 12.116], [2.347, 4.26, 12.118], [1.18, 2.13, 12.769], [3.561, 6.387, 12.658], [5.95, 3.64, 14.539], [5.943, 6.408, 13.909], [5.998, 9.126, 14.532], [8.31, 4.902, 14.584], [8.294, 7.858, 14.583], [8.344, 10.639, 14.057], [7.715, 3.463, 16.666], [7.776, 6.38, 16.748], [7.715, 9.28, 16.674], [5.371, 4.974, 16.695], [5.401, 7.767, 16.678], [5.271, 10.63, 16.658], [4.792, 3.535, 18.888], [4.792, 6.373, 18.888], [4.792, 9.211, 18.888], [7.177, 4.954, 18.888], [7.177, 7.792, 18.888], [7.177, 10.63, 18.888], [6.669, 3.535, 21.104], [6.669, 6.373, 21.104], [6.669, 9.211, 21.104], [4.284, 4.954, 21.104], [4.284, 7.792, 21.104], [4.284, 10.63, 21.104]]}, "structure_relaxed_by_DFT": {"cell_angstrom": [[4.771, 0.0, 0.0], [0.0, 8.514, 0.0], [0.0, 0.0, 26.604]], "elements": ["Si", "Si", "Ti", "Ti", "Si", "Si", "Si", "Si", "Ti", "Ti", "Si", "Si", "Si", "Si", "Ti", "Ti", "Si", "Si", "Si", "Si", "Ti", "Ti", "Si", "Si", "Cu", "Cu", "Cu", "Au", "Au", "Au", "Cu", "Cu", "Cu", "Au", "Au", "Au", "Cu", "Cu", "Cu", "Au", "Au", "Au", "Cu", "Cu", "Cu", "Au", "Au", "Au"], "positions_angstrom": [[2.588, 8.292, 5.5], [0.202, 4.036, 5.5], [3.541, 2.076, 6.058], [1.155, 6.332, 6.058], [0.06, 0.004, 6.697], [2.445, 4.261, 6.697], [1.152, 2.168, 7.199], [3.538, 6.425, 7.199], [2.358, 0.022, 8.166], [4.743, 4.279, 8.166], [3.578, 2.128, 8.786], [1.193, 6.386, 8.786], [4.762, 0.003, 9.362], [2.364, 4.259, 9.363], [1.181, 2.128, 10.112], [3.566, 6.388, 10.075], [2.383, -0.001, 10.881], [4.762, 4.27, 10.886], [3.568, 2.135, 11.424], [1.18, 6.392, 11.478], [4.778, 8.536, 12.117], [2.365, 4.258, 12.121], [1.181, 2.143, 12.765], [3.569, 6.398, 12.661], [6.002, 3.646, 14.523], [5.937, 6.388, 13.978], [5.984, 9.126, 14.5], [8.376, 4.9, 14.552], [8.266, 7.865, 14.568], [8.35, 10.643, 14.098], [7.714, 3.446, 16.59], [7.805, 6.375, 16.694], [7.707, 9.314, 16.61], [5.4, 4.985, 16.636], [5.419, 7.764, 16.601], [5.258, 10.632, 16.604], [4.782, 3.54, 18.796], [4.782, 6.378, 18.796], [4.782, 9.216, 18.796], [7.167, 4.959, 18.796], [7.167, 7.797, 18.796], [7.167, 10.635, 18.796], [6.658, 3.54, 21.012], [6.658, 6.378, 21.012], [6.658, 9.216, 21.012], [4.273, 4.959, 21.012], [4.273, 7.797, 21.012], [4.273, 10.635, 21.012]]}, "work_of_adhesion_is_capped": "The calculated work to part is larger than the metal's own work of cohesion, so the work of adhesion is the latter. The work to part is the interface's, and a margin of under about 0.1 J/m² doesn't settle which would break first.", "run_times": ["search of a film's placings with PET-MAD (48 atoms): 40 s on 16 vCPUs (AMD EPYC).", "r²SCAN+rVV10 relaxation of a slab, 5 runs (24 to 48 atoms): 27 to 290 s each on 16 vCPUs (AMD EPYC)."]}